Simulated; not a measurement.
{"material": "amorphous SiO₂/largely crystalline HfO₂ with an oxide layer of 75% Sm and 25% Al", "family": "dipole layers between amorphous silica and largely crystalline hafnia", "design": {"dopant": "Sm", "codopant": "Al", "share": 25}, "added_cations_1e14_per_cm2": {"Al": 1.81, "Sm": 5.44}, "method": "Learned potentials made this structure. NEP89 quenched the two films, and PET-MAD relaxed them, and then, with every mass set to 25 u, melted the middle of the stack at 5000 K, held it at 3200 K for 4.5 ps, cooled it to 1400 K in 9 ps and then to 100 K, and relaxed it. r²SCAN in our DFT code at 500 eV (PAW, Γ point, dipole correction) then relaxed it for up to 12 steps, towards 0.12 eV/Å. Atoms tagged 0 stayed where the potentials put them, and those tagged 2 moved as one body. The undoped stacks' and crystalline oxides' values were calculated beforehand in our DFT code, with the same PAW files. A threshold shift is the vacuum step of a blank, which is the same stack with a layer of HfO₂, less this stack's. The learned potential is poor for open 4f shells, so it melted Y in place of Sm, and only the DFT relaxation tells the two apart. There Sm is trivalent, with its 4f electrons held in the core, so their levels are left out of the gap.", "check_against_measurements": "This method missed its check: for six elements, differences between mean shifts were 0.32 V off, where 0.25 was allowed and predicting no change gives 0.44. That supports a large change's direction, and not its size. The other quantities are unchecked. Measured with Al alone, in other stacks: +40 mV for each 10¹⁴/cm² (Suarez-Segovia et al., IEEE Electron Device Letters), and +0.12 V for 0.56 nm of its oxide (Zheng et al., IEEE Transactions on Electron Devices, 2022). No measured shift was compared for Sm.", "limits": "There is no silicon channel, gate metal or fixed charge, and the layer was put at the interface by hand. The potentials have no explicit long-range electrostatics. PET-MAD's energies favour large dipoles more than r²SCAN's do, so it probably exaggerates differences between layers. The slab's free faces can set its gap. The melt's height is fixed by an assumed volume for each oxide, which the added thickness mostly repeats.", "note": "This is one small glass. Its step scatters from glass to glass by 0.6 to 1.2 V, depending on the layer, so only the mean of many is a prediction. A state's shares are as our DFT code divides it among the atoms, and another division would give other shares.", "caution": "Some of these results are doubtful; see the notes after them.", "zero_of_the_shifts": "The blank only adds HfO₂ to HfO₂, which should shift nothing, yet its vacuum step lies 0.26 ± 0.05 V from that of the stack with no layer, for an unknown cause. So the zero of these shifts is unsure by about that much, and those from the blank were mostly more negative than the measured ones.", "threshold_shift_of_all_cells_V": {"mean": -0.41, "standard_error": 0.08, "cells": 128, "mean_from_the_stack_with_no_layer": -0.145}, "r2SCAN": {"vacuum_step_hafnia_less_silica_eV": -0.997, "slab_gap_eV": 3.801, "highest_filled_state_shares": {"Si": 0.0, "O": 0.96, "Hf": 0.03, "Sm": 0.01, "Al": 0.0}, "lowest_empty_state_shares": {"Si": 0.0, "O": 0.47, "Hf": 0.52, "Sm": 0.0, "Al": 0.0}, "threshold_shift_V": -0.543, "largest_force_left_eV_per_angstrom": 0.096, "dopants": {"Al": {"effective_coordination_number": 4.39, "oxygen_bond_angstrom": 1.799, "share_of_its_oxygens_on_Si": 0.11, "share_of_its_oxygens_on_Hf": 0.78}, "Sm": {"effective_coordination_number": 4.88, "oxygen_bond_angstrom": 2.302, "share_of_its_oxygens_on_Si": 0.36, "share_of_its_oxygens_on_Hf": 0.64}}, "Si_O_Si_bridges": 44, "oxygens_on_one_Si": 8, "O_O_bonds": 0}, "structure_from_the_learned_potentials": {"cell_angstrom": [10.5, 10.5, 30.0], "elements": "Si O Si O O O O Si Si Si O Si Si O O O O O Si O O O Si Si O O Si O O Si Si O Si O O O O O Si O O Si O O O O O Si Si O O O O Si Si O O O O O O Si Si O O O O Si O Si O O O Hf Hf O Hf Hf O Hf Hf O O O O O O O O O Hf Hf Hf O O O O O O O Hf Hf Hf Hf O O O O Hf O O O Hf O O Hf O O O O O Hf O O O O O Hf O O O O Hf O Hf Hf Hf Hf O O O O O Hf O O Sm O Sm Sm O O O Sm O O Sm O O Al O Al Sm O", "tags": "11111001000011011001110101010110000100111000010100101100000111001011101122211121121121111122211112121112121211111212221211212212111211111211122111111111111111111111", "positions_angstrom": [[6.231, 6.86, 10.121], [8.519, 7.373, 13.668], [3.442, 3.162, 10.493], [2.743, 0.008, 13.038], [7.047, 0.828, 9.762], [4.228, 0.771, 6.362], [3.615, 0.023, 8.716], [0.168, 6.036, 10.454], [8.544, 1.323, 6.478], [1.654, 8.799, 6.982], [7.317, 7.693, 6.459], [6.32, 3.353, 6.514], [9.437, 4.158, 13.882], [7.301, 3.439, 10.279], [10.498, 6.438, 8.903], [6.092, 8.492, 13.113], [10.062, 7.109, 11.516], [3.289, 8.769, 6.813], [4.272, 9.977, 7.331], [6.512, 8.462, 10.523], [9.878, 0.314, 13.269], [10.39, 5.353, 13.343], [1.027, 1.058, 6.193], [6.364, 2.305, 9.538], [3.034, 5.487, 8.379], [4.801, 10.384, 11.505], [7.544, 6.204, 7.101], [1.819, 6.135, 10.65], [8.376, 9.32, 8.342], [3.293, 0.588, 11.696], [8.601, 3.623, 11.235], [3.107, 3.1, 7.488], [0.102, 6.146, 7.323], [7.594, 2.522, 5.929], [7.888, 10.376, 6.062], [9.126, 2.126, 11.52], [9.104, 5.886, 6.794], [1.35, 9.315, 8.524], [7.099, 7.969, 14.32], [9.461, 10.381, 10.526], [9.798, 4.619, 10.675], [2.081, 4.222, 8.023], [1.308, 1.248, 7.799], [0.946, 4.78, 7.016], [2.177, 1.953, 5.415], [3.152, 2.27, 11.819], [8.712, 1.345, 8.122], [6.177, 9.483, 11.788], [7.343, 9.203, 7.062], [6.665, 4.953, 6.521], [7.448, 10.471, 12.194], [1.139, 9.95, 5.935], [3.45, 5.919, 13.903], [3.309, 5.899, 9.949], [8.544, 0.18, 9.246], [5.803, 9.532, 7.454], [6.145, 2.661, 7.992], [0.892, 7.412, 6.674], [7.179, 6.339, 8.68], [8.205, 4.083, 12.79], [2.064, 3.452, 9.572], [8.96, 0.565, 11.969], [2.012, 0.276, 8.91], [4.918, 3.121, 5.677], [3.863, 4.678, 10.938], [10.025, 1.533, 5.833], [2.088, 0.459, 10.516], [9.99, 6.943, 13.147], [4.81, 2.426, 10.014], [3.613, 2.255, 6.188], [4.563, 6.915, 9.821], [6.394, 5.944, 11.432], [2.011, 9.71, 22.736], [9.017, 8.039, 23.867], [0.278, 5.602, 22.258], [7.93, 4.499, 17.664], [9.034, 2.695, 21.714], [6.157, 5.833, 17.091], [9.026, 4.612, 22.764], [3.488, 4.726, 18.635], [5.907, 8.213, 19.98], [7.268, 6.794, 23.994], [8.888, 4.471, 15.35], [7.59, 0.961, 21.425], [5.515, 1.646, 23.441], [7.744, 8.909, 20.349], [6.223, 4.137, 15.6], [9.507, 7.181, 17.948], [2.345, 1.914, 19.785], [5.49, 2.055, 19.796], [3.758, 0.311, 23.273], [7.259, 0.31, 23.285], [5.514, 8.047, 23.86], [3.655, 8.995, 20.184], [3.742, 3.778, 21.121], [10.46, 8.893, 19.986], [0.401, 0.448, 18.51], [3.769, 9.233, 24.576], [2.689, 9.098, 15.512], [9.018, 1.642, 23.457], [10.468, 9.138, 17.683], [10.124, 1.46, 15.381], [4.042, 0.452, 19.554], [3.778, 5.605, 22.257], [0.3, 6.272, 20.313], [2.016, 1.646, 23.439], [7.315, 6.273, 20.34], [2.006, 7.14, 22.06], [7.045, 3.163, 19.054], [3.87, 1.173, 21.518], [1.658, 7.876, 18.027], [1.849, 1.344, 15.748], [1.99, 2.697, 21.614], [5.528, 4.619, 22.754], [8.766, 2.185, 19.606], [0.256, 0.308, 23.284], [5.508, 7.139, 22.054], [3.767, 6.792, 23.997], [4.086, 5.874, 17.06], [0.263, 9.228, 24.585], [3.531, 3.022, 17.377], [9.107, 0.113, 20.025], [7.257, 9.231, 24.585], [1.546, 4.17, 18.489], [2.027, 4.616, 22.755], [0.268, 6.788, 24.003], [4.83, 0.68, 15.815], [7.282, 5.603, 22.256], [0.271, 3.646, 21.265], [6.204, 7.429, 18.201], [7.207, 3.64, 21.165], [5.516, 9.711, 22.724], [4.824, 2.664, 15.959], [8.602, 9.984, 18.155], [1.582, 2.029, 17.908], [9.042, 7.309, 19.927], [5.402, 2.735, 21.729], [2.013, 8.042, 23.865], [4.114, 3.354, 14.263], [3.372, 6.194, 20.103], [0.03, 1.066, 21.401], [9.02, 7.135, 22.058], [9.011, 9.706, 22.739], [1.98, 7.766, 20.001], [10.365, 9.978, 15.866], [0.029, 2.952, 13.967], [1.14, 9.647, 13.999], [7.351, 9.062, 15.431], [10.342, 4.997, 17.298], [6.856, 10.458, 16.904], [6.324, 6.667, 15.021], [0.712, 7.603, 13.942], [5.554, 4.588, 18.671], [2.115, 4.154, 14.039], [8.192, 1.753, 15.492], [6.587, 2.245, 17.301], [5.429, 5.244, 13.411], [1.368, 5.221, 15.778], [5.696, 9.975, 18.905], [3.168, 0.132, 16.11], [3.043, 0.366, 17.852], [7.739, 3.343, 16.203], [2.668, 6.96, 15.669], [10.371, 2.722, 16.934]]}, "structure_after_r2SCAN": {"cell_angstrom": [10.5, 10.5, 30.0], "elements": "Si O Si O O O O Si Si Si O Si Si O O O O O Si O O O Si Si O O Si O O Si Si O Si O O O O O Si O O Si O O O O O Si Si O O O O Si Si O O O O O O Si Si O O O O Si O Si O O O Hf Hf O Hf Hf O Hf Hf O O O O O O O O O Hf Hf Hf O O O O O O O Hf Hf Hf Hf O O O O Hf O O O Hf O O Hf O O O O O Hf O O O O O Hf O O O O Hf O Hf Hf Hf Hf O O O O O Hf O O Sm O Sm Sm O O O Sm O O Sm O O Al O Al Sm O", "tags": "11111001000011011001110101010110000100111000010100101100000111001011101122211121121121111122211112121112121211111212221211212212111211111211122111111111111111111111", "positions_angstrom": [[6.241, 6.916, 10.05], [8.439, 7.391, 13.519], [3.436, 3.206, 10.457], [2.893, 0.122, 13.062], [7.04, 0.847, 9.74], [4.228, 0.771, 6.362], [3.615, 0.023, 8.716], [0.166, 6.08, 10.448], [8.544, 1.323, 6.478], [1.654, 8.799, 6.982], [7.317, 7.693, 6.459], [6.32, 3.353, 6.514], [9.378, 4.274, 13.76], [7.241, 3.506, 10.213], [10.498, 6.438, 8.903], [6.032, 8.527, 12.978], [10.06, 7.222, 11.43], [3.289, 8.769, 6.813], [4.272, 9.977, 7.331], [6.505, 8.528, 10.415], [9.759, 0.5, 13.215], [10.344, 5.428, 13.172], [1.027, 1.058, 6.193], [6.347, 2.317, 9.53], [3.034, 5.487, 8.379], [4.794, 10.439, 11.377], [7.544, 6.204, 7.101], [1.821, 6.169, 10.644], [8.376, 9.32, 8.342], [3.321, 0.654, 11.658], [8.543, 3.711, 11.152], [3.107, 3.1, 7.488], [0.102, 6.146, 7.323], [7.594, 2.522, 5.929], [7.888, 10.376, 6.062], [9.054, 2.202, 11.388], [9.104, 5.886, 6.794], [1.35, 9.315, 8.524], [7.076, 8.079, 14.182], [9.447, 10.409, 10.535], [9.771, 4.676, 10.623], [2.081, 4.222, 8.023], [1.308, 1.248, 7.799], [0.946, 4.78, 7.016], [2.177, 1.953, 5.415], [3.113, 2.326, 11.774], [8.712, 1.345, 8.122], [6.148, 9.537, 11.677], [7.343, 9.203, 7.062], [6.665, 4.953, 6.521], [7.383, 10.538, 12.135], [1.139, 9.95, 5.935], [3.408, 6.003, 13.712], [3.31, 5.944, 9.932], [8.544, 0.18, 9.246], [5.803, 9.532, 7.454], [6.145, 2.661, 7.992], [0.892, 7.412, 6.674], [7.179, 6.339, 8.68], [8.13, 4.163, 12.694], [2.041, 3.472, 9.562], [8.866, 0.675, 11.904], [2.012, 0.276, 8.91], [4.918, 3.121, 5.677], [3.874, 4.714, 10.896], [10.025, 1.533, 5.833], [2.077, 0.463, 10.52], [9.933, 7.007, 13.05], [4.787, 2.436, 9.996], [3.613, 2.255, 6.188], [4.558, 6.962, 9.788], [6.467, 6.004, 11.328], [1.932, 9.922, 22.515], [8.938, 8.251, 23.645], [0.198, 5.814, 22.036], [7.881, 4.684, 17.53], [8.961, 2.916, 21.509], [6.107, 6.022, 16.994], [8.947, 4.825, 22.542], [3.482, 4.832, 18.559], [5.828, 8.443, 19.793], [7.188, 7.006, 23.773], [8.847, 4.677, 15.206], [7.516, 1.18, 21.211], [5.436, 1.858, 23.219], [7.67, 9.133, 20.15], [6.194, 4.349, 15.497], [9.374, 7.469, 17.746], [2.284, 2.105, 19.577], [5.398, 2.261, 19.589], [3.679, 0.523, 23.052], [7.18, 0.522, 23.063], [5.435, 8.259, 23.638], [3.538, 9.22, 19.988], [3.661, 4.004, 20.854], [10.417, 9.099, 19.803], [0.382, 0.639, 18.316], [3.69, 9.445, 24.355], [2.542, 9.302, 15.407], [8.938, 1.855, 23.235], [10.442, 9.332, 17.492], [10.032, 1.608, 15.235], [3.935, 0.66, 19.355], [3.698, 5.817, 22.035], [0.203, 6.457, 20.075], [1.937, 1.859, 23.217], [7.252, 6.482, 20.12], [1.927, 7.352, 21.838], [6.993, 3.33, 18.876], [3.786, 1.407, 21.313], [1.566, 7.992, 17.837], [1.8, 1.611, 15.513], [1.898, 2.898, 21.389], [5.448, 4.831, 22.532], [8.738, 2.4, 19.425], [0.177, 0.521, 23.062], [5.429, 7.351, 21.832], [3.688, 7.004, 23.776], [4.068, 6.018, 16.987], [0.184, 9.441, 24.363], [3.51, 3.217, 17.18], [9.073, 0.329, 19.831], [7.178, 9.444, 24.364], [1.536, 4.323, 18.37], [1.947, 4.829, 22.534], [0.188, 7.0, 23.782], [4.768, 0.843, 15.611], [7.203, 5.815, 22.035], [0.192, 3.865, 21.057], [6.137, 7.708, 17.992], [7.135, 3.848, 20.968], [5.437, 9.924, 22.503], [4.844, 2.817, 15.818], [8.586, 10.208, 17.979], [1.532, 2.238, 17.695], [8.957, 7.545, 19.722], [5.319, 2.948, 21.512], [1.934, 8.254, 23.644], [4.21, 3.434, 14.079], [3.315, 6.413, 19.912], [-0.011, 1.293, 21.195], [8.941, 7.348, 21.837], [8.932, 9.918, 22.518], [1.904, 7.964, 19.803], [10.339, 10.15, 15.689], [-0.066, 3.05, 13.809], [1.06, 9.755, 13.746], [7.451, 9.256, 15.152], [10.307, 5.248, 17.217], [6.764, 10.556, 16.726], [6.27, 6.877, 14.984], [0.622, 7.654, 13.893], [5.544, 4.783, 18.59], [2.104, 4.135, 13.89], [8.117, 1.994, 15.269], [6.563, 2.415, 17.127], [5.465, 5.326, 13.3], [1.347, 5.298, 15.63], [5.616, 10.196, 18.779], [3.084, 0.358, 15.862], [2.993, 0.588, 17.618], [7.715, 3.549, 16.054], [2.662, 7.09, 15.516], [10.292, 2.892, 16.782]]}, "notes_on_the_results": {"known_limit": "Where our DFT code holds a lanthanide's 4f shell in the core, it uses pslibrary's PAW files with an added f projector. That projector was set by agreement with VASP, so a repeat in VASP isn't wholly independent. "}, "run_times": ["melt and quench of 2 cells with the learned potential PET-MAD, 64 runs (164 atoms): 2,030 to 4,439 s each on 4 vCPUs (AMD EPYC, Intel Xeon).", "r²SCAN relaxation in our DFT code, 128 runs (164 atoms): 111 to 1,265 s each on 16 vCPUs (AMD EPYC, Intel Xeon).", "HSE06 single point in our DFT code, 4 runs (164 atoms): 467 to 897 s each on 16 vCPUs (AMD EPYC, Intel Xeon)."]}